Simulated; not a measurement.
{"formula": "Cs3CaSn2F9", "space_group": "P-3m1", "property": "effective masses", "method": {"name": "r²SCAN without spin–orbit coupling or phonons, as the bare bands' conductivity masses, averaged over each edge's carriers at 300 K", "program": "The DFT code and BoltzTraP2 26.3.1", "known_error": "In our tests against HSE06 with spin–orbit coupling, r²SCAN's mean masses were 8% off for the electrons of 12 semiconductors and 13% off for the holes of nine, which were mostly too light."}, "notes": ["A carrier's mass is the harmonic mean over directions.", "The distance to the next band is the least at one k-point, among the states within 0.1 eV of the edge.", "Spin–orbit coupling on its heavy atoms can change the masses markedly.", "The remaining notes are on the crystal's structure and ground state.", "The gap of a halide in r²SCAN is typically 25 to 35% too narrow, by our tests.", "With spin–orbit coupling a gap in r²SCAN is usually too narrow, so it needn't be nearer the real one than the gap without."], "values": {"electron_mass_mₑ": 1.4, "electron_masses_by_direction_mₑ": {"in the ab plane": 1.5, "along c": 1.3}, "electron_density_of_states_mass_mₑ": 2.3, "effective_density_of_conduction_states_at_300_K_per_cm3": 8.6e+19, "conduction_bottom_at": "A", "distance_to_the_next_conduction_band_eV": 0.0, "hole_mass_mₑ": 1.0, "hole_masses_by_direction_mₑ": {"in the ab plane": 0.94, "along c": 1.3}, "hole_density_of_states_mass_mₑ": 0.98, "effective_density_of_valence_states_at_300_K_per_cm3": 2.4e+19, "valence_top_at": "Γ", "distance_to_the_next_valence_band_eV": 2.14}, "structure": {"cell": {"a": 6.595, "c": 8.074}, "sites": [["Cs", "1a", 0, 0, 0], ["Cs", "2d", "1/3", "2/3", 0.3345], ["Ca", "1b", 0, 0, 0.5], ["Sn", "2d", "1/3", "2/3", 0.8263], ["F", "3e", 0.5, 0, 0], ["F", "6i", 0.1605, 0.8395, 0.6606]], "relaxed_in": "r²SCAN", "starting_structure": "a calculated one from the Alexandria database"}, "ground_state": {"method": "r²SCAN", "program": "dft", "energy_above_hull_meV_per_atom": 95, "magnetic_order": "none"}, "run_times": {"this_property": ["r²SCAN single point with band energies (15 atoms, 36 k-points, bands at 31 k-points): 11 s on 4 vCPUs (Intel Xeon).", "r²SCAN single point with band energies, 4 runs (15 atoms, 36 k-points): from 10 s (bands at 131 k-points) to 16 s (bands at 320 k-points) on 16 vCPUs (Intel Xeon), summing to 57 s.", "BoltzTraP2, band interpolation and Boltzmann transport (15 atoms, 4 bands, 299 irreducible k-points): 3 s on 4 vCPUs (AMD EPYC).", "Together these used 16 vCPU-minutes."]}}